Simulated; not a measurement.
{"compound": "Cd(C9H18N)2", "formula": "C18H36CdN2", "g_per_mol": 392.9, "ligands_with_charges_guessed_from_their_bond_lengths": {"C9H18N": "CC1(C)CCCC(C)(C)[N-]1, bound by 1 N"}, "crystal": "The start is a measured structure (at 123 K, Armstrong et al., 2012, doi:10.1039/c2sc20392h; COD 1515266). As it's used here, it's in P2_1/c and is made of molecules, with 4 C18H36CdN2 in a primitive cell.", "method": "Plane-wave PAW DFT in VASP 6.6.1, at 520 eV, without spin–orbit coupling. rev-vdW-DF2 relaxed the crystal, with its cell and in its starting symmetry unless a mode at Γ proved clearly unstable, and the free molecule. r²SCAN-D4, r²SCAN+rVV10 and, in all but the dearest crystals, PBE0-D4 are single points on those structures. The compound is taken to stay this crystal and to evaporate whole: melting, other crystal forms, the loss of a ligand and decomposition weren't calculated, so a value doesn't show that it can be sublimed. Each molecule is in a cube that keeps it over 9 Å from its images, with a dipole correction. The crystal's k-mesh is 2×2×1 for its energies, in a primitive cell of 11.5×11.9×15.4 Å, and repeats over at least 10.5 Å for its relaxation. PBE0's exact exchange is cut off at 7 Å in both phases. No larger or smaller molecule was tried in the vapour. Every method shares rev-vdW-DF2's harmonic vibrations. The crystal has no thermal expansion or disorder, which overstates the entropy of sublimation and the pressure. The gas is ideal, with one conformer and any mirror image. Above its melting point the real pressure is the liquid's, which is lower. The vibrations come from finite differences, of 0.007 Å in the gas and 0.007 Å in the crystal, in a cell of 228 atoms at one k-point, with Phonopy and no dipole–dipole correction. Imaginary modes count as real, and none as under 8 cm⁻¹. By our own approximation, each group that can turn has a weak further spring, so that its entropy tends to a free rotor's and doesn't grow without limit.", "known_errors": ["In a check against measurements, rev-vdW-DF2 met our marks for enthalpies and temperatures, but missed our mark for changes between like compounds. They're mostly halides, carbonyls, cyclopentadienyls and β-diketonates, with no amide or alkoxide. Some vibrations, single points and gases' shapes were redone after its first scores.", "On 69 measured crystals the enthalpy's mean error was 13% in rev-vdW-DF2, 13% in r²SCAN-D4, 19% in r²SCAN+rVV10 and 11% in PBE0-D4, with biases of +8%, +3%, +17% and +3%. Part of that is the measurements', as two of one compound differ by 13% on average, in the 39 that have several. In rev-vdW-DF2 the change between 92 like pairs was off by 14 kJ/mol (81% of its mean size), with the right sign in 40 of the 53 changes of 10 kJ/mol or more.", "On 29, the kelvins at which a measured pressure is reached were off by 8%, 12%, 8% and 12%, in that order of methods, and the pressures by a mean 1.0, 1.6, 1.0 and 1.7 powers of ten. For the 16 metal-organics, hypothetical packings included, log10 of the calculated pressure over the measured one averaged +1.2, +1.9, +0.1 and +2.4, and 9 M(acac)3's entropies of sublimation were 12 to 20% too high, which r²SCAN+rVV10's high enthalpies offset.", "Hypothetical packings were off by 24% in 25 enthalpies and 15% in 6 temperatures, in rev-vdW-DF2. The worst temperature, ZrBr4's, was off by -44%.", "A second DFT program, our DFT code, repeated 44 early crystals' static energies on the same structures. It differed by a mean 1.5% in r²SCAN+rVV10, but was always lower in rev-vdW-DF2: by 4 to 7% for compounds with carbon, and by up to 18% for halides.", "In small crystals, 680 eV (six tested) or finer grids (five) moved the static energies by 0.6% at most. Another 3 Å on the least vacuum and the mesh's least repeat (eleven) moved them by up to 0.3%, or 2% in SbI3. A larger cell for the vibrations moved six crystals' entropies by up to 1.6%, and their lowest optical modes by up to 7%, but in 39 whose first cell had forces of over 0.04 eV/Å it moved the entropy by up to 6%, and in 17 of those a low mode by 10 to 58%. ", "For a random 30 early molecules of over 35 atoms, a longer search of the gas's shapes, from another seed, gained at most 0.6 kJ/mol (0.3% of the static energy). "], "spin": {"net_unpaired_electrons": "0", "about": "No other spin of the crystal's own molecule was calculated."}, "sublimation": [{"change": "Cd(C9H18N)2, crystal → Cd(C9H18N)2, gas", "static_energy_kJ_per_mol": {"rev-vdW-DF2": 119.6, "r²SCAN-D4": 104.4, "r²SCAN+rVV10": 122.0, "PBE0-D4": 98.8, "range": "23.2 kJ/mol, 21% of their mean size"}, "enthalpy_at_298_K_kJ_per_mol": {"rev-vdW-DF2": 116.3, "r²SCAN-D4": 101.0, "r²SCAN+rVV10": 118.7, "PBE0-D4": 95.5, "range": "23.2 kJ/mol, 22% of their mean size"}, "entropy_at_298_K_and_1_bar_J_per_mol_K": 232, "zero_point_change_kJ_per_mol": -1.5}], "vapour_pressure_over_the_crystal": {"°C": [25, 75, 125, 175], "log10_Pa": {"r²SCAN-D4": [-0.6, 2.0, 3.8, 5.3], "r²SCAN+rVV10": [-3.7, -0.7, 1.5], "PBE0-D4": [0.4, 2.8, 4.6, 5.9]}, "K_at_which_it_is_133_Pa_(1_Torr)": {"rev-vdW-DF2": 406, "r²SCAN-D4": 352, "r²SCAN+rVV10": 414, "PBE0-D4": 333, "range": "81 K, 22% of their mean size"}}, "parts_of_the_first_static_energy_kJ_per_mol": {"parting_the_rigid_molecules_in_rev-vdW-DF2": 121.6, "their_relaxing_in_the_gas_in_rev-vdW-DF2": -2.0, "the_D4_term_of_r²SCAN-D4": 76.4, "the_D4_term_of_PBE0-D4": 117.4}, "in_rev-vdW-DF2": {"mean_bonds_Å": {"measured": {"Cd–N": 2.025}, "relaxed_crystal": {"Cd–N": 2.057}, "gas": {"Cd–N": 2.054}}, "crystal": {"density_g_per_cm3": 1.355, "short_contacts_between_molecules_Å": {"H···H": 2.11, "C···H": 2.82, "C···C": 3.57}, "lowest_optical_modes_at_Γ_cm-1": "20 21 23 24 26 28 31 33 33 34 36 37", "space_group": "P2_1/c", "hall_symbol": "-P 2ybc", "cell_Å_and_degrees": [11.866, 11.455, 15.346, 90.0, 112.541, 90.0], "fractional_sites": "Cd 0.1567 0.2525 0.6034; N 0.3213 0.3251 0.6170; N 0.9825 0.1915 0.5710; C 0.4236 0.1532 0.5718; C 0.2723 0.2798 0.4520; C 0.3255 0.4331 0.7544; C 0.4596 0.2599 0.7816; C 0.8725 0.3780 0.5847; C 0.9183 0.3329 0.4438; C 0.0617 0.0095 0.6533; C 0.9720 0.1522 0.7307; C 0.5693 0.3897 0.6477; C 0.7342 0.1330 0.5428; C 0.4758 0.3623 0.5492; C 0.5037 0.4418 0.7068; C 0.7624 0.2144 0.4750; C 0.8377 0.0449 0.5835; C 0.3740 0.2794 0.5510; C 0.4021 0.3615 0.7126; C 0.8861 0.2772 0.5222; C 0.9632 0.1040 0.6342; H 0.5062 0.1469 0.6365; H 0.4463 0.1191 0.5131; H 0.3538 0.0955 0.5800; H 0.1985 0.2177 0.4471; H 0.3081 0.2527 0.3986; H 0.2323 0.3676 0.4341; H 0.2516 0.3794 0.7612; H 0.2833 0.5084 0.7089; H 0.3818 0.4652 0.8256; H 0.5298 0.2129 0.7651; H 0.3886 0.1961 0.7790; H 0.5029 0.2925 0.8546; H 0.8358 0.3491 0.6369; H 0.8106 0.4458 0.5405; H 0.9623 0.4187 0.6234; H 0.9321 0.2651 0.3980; H 0.0025 0.3863 0.4731; H 0.8451 0.3923 0.4005; H 0.1540 0.0462 0.6923; H 0.0590 0.9711 0.5867; H 0.0483 0.9392 0.6976; H 0.8973 0.2125 0.7246; H 0.0589 0.1997 0.7651; H 0.9694 0.0805 0.7779; H 0.6379 0.4521 0.6431; H 0.6206 0.3103 0.6817; H 0.6470 0.0871 0.5056; H 0.7217 0.1833 0.6000; H 0.4318 0.4448 0.5159; H 0.5197 0.3245 0.5039; H 0.4606 0.5247 0.6737; H 0.5686 0.4627 0.7789; H 0.6903 0.2808 0.4455; H 0.7650 0.1624 0.4149; H 0.8432 0.9915 0.5251; H 0.8201 0.9846 0.6330"}, "gas": {"Cd(C9H18N)2": {"search": "The learned potential OrbMol-v2 relaxed 24 shaken starts, with any groups turned, and no other isomer tried. DFT relaxed the shape that it has in the crystal's start, and the potential's lowest. They ended within 0.3 kJ/mol.", "ligand_atoms_at_bonding_distance": "Cd has 2 N", "dipole_D": 0.17, "symmetry_within_0.3_Å": {"symmetry_number": 2, "is_chiral": true}, "lowest_modes_cm-1": "5 24 25 50 58 125 126 130 135 141 164 165", "structure_Å": "Cd 0.001 0.037 -0.034; N -1.085 1.316 1.150; N 1.090 -1.048 -1.395; C 0.650 2.303 2.729; C 0.370 3.105 0.396; C -2.920 -0.273 1.088; C -1.651 -0.066 3.210; C -0.653 -2.499 -2.550; C -0.319 -0.110 -3.134; C 2.895 -1.162 0.224; C 1.595 -3.234 -0.195; C -2.442 3.024 3.040; C 2.446 -2.802 -3.242; C -1.425 3.587 2.052; C -3.143 1.821 2.414; C 1.457 -1.748 -3.732; C 3.134 -2.300 -1.977; C -0.388 2.533 1.602; C -2.152 0.719 1.973; C 0.408 -1.376 -2.659; C 2.131 -1.940 -0.857; H 0.186 2.016 3.681; H 1.239 3.218 2.908; H 1.347 1.499 2.438; H 1.185 2.427 0.076; H 0.838 4.070 0.647; H -0.316 3.251 -0.452; H -3.791 -0.685 1.621; H -2.279 -1.130 0.804; H -3.267 0.225 0.169; H -1.200 0.584 3.971; H -0.890 -0.802 2.903; H -2.482 -0.611 3.689; H -0.211 -3.482 -2.341; H -1.228 -2.585 -3.487; H -1.360 -2.269 -1.735; H 0.384 0.736 -3.192; H -1.141 0.163 -2.444; H -0.773 -0.264 -4.125; H 3.267 -0.209 -0.183; H 3.749 -1.746 0.602; H 2.244 -0.944 1.092; H 1.143 -3.925 -0.918; H 0.825 -2.979 0.553; H 2.407 -3.775 0.320; H -3.182 3.797 3.303; H -1.948 2.737 3.985; H 3.196 -3.009 -4.024; H 1.930 -3.760 -3.051; H -1.964 3.941 1.153; H -0.896 4.456 2.480; H -3.696 2.160 1.519; H -3.881 1.386 3.110; H 0.937 -2.087 -4.645; H 2.017 -0.832 -3.994; H 3.709 -1.389 -2.225; H 3.852 -3.046 -1.593"}}}, "doubts": ["Some of these results are doubtful; see the notes after them."], "notes_on_the_results": {"doubts": ["Free Cd(C9H18N)2 has 1 mode under 15 cm⁻¹ in size. Unless it's only a group's turning, such a mode swings too far in the harmonic model, and each may overstate the pressure two to four times."]}, "run_times": ["r²SCAN single point on a molecule, to choose its spin, in VASP (57 atoms): 58 s on 16 vCPUs (Intel Xeon).", "rev-vdW-DF2 relaxation of a crystal and its cell in VASP (228 atoms): 469 s on 32 vCPUs (Intel Xeon).", "rev-vdW-DF2 force constants of a crystal by finite differences in VASP, 7 runs (228 atoms): 2,308 to 3,204 s each on 32 vCPUs (AMD EPYC, Intel Xeon).", "phonons and free energies from the force constants, in Phonopy (228 atoms): 12 s on 4 vCPUs (AMD EPYC).", "single points on a crystal, up to r²SCAN+rVV10, in VASP (228 atoms): 596 s on 32 vCPUs (AMD EPYC).", "single points on a crystal, up to PBE0, in VASP (228 atoms): 3,285 s on 32 vCPUs (AMD EPYC).", "rev-vdW-DF2 single point on a molecule in its crystal's shape, in VASP (57 atoms): 152 s on 16 vCPUs (AMD EPYC).", "a search of a molecule's shapes, with the learned potential OrbMol-v2 (57 atoms): 72 s on 8 vCPUs (Intel Xeon).", "rev-vdW-DF2 relaxation of a molecule in VASP, 2 runs (57 atoms): 1,053 to 1,283 s each on 16 vCPUs (AMD EPYC).", "rev-vdW-DF2 force constants of a molecule by finite differences in VASP, 6 runs (57 atoms): 1,757 to 2,618 s each on 16 vCPUs (AMD EPYC, Intel Xeon).", "single points on a molecule, up to r²SCAN+rVV10, in VASP (57 atoms): 542 s on 16 vCPUs (AMD EPYC).", "single points on a molecule, up to PBE0, in VASP (57 atoms): 637 s on 16 vCPUs (AMD EPYC)."]}